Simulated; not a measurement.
{"formula": "HoPd2Ge2", "space_group": "I4/mmm", "property": "vacancy", "of": {"defect": "Ge vacancy", "charge": 0}, "method": {"name": "r²SCAN supercell, relaxed in a fixed cell", "program": "our DFT code", "known_error": "In 25 pure metals the vacancy's energy was 0.3 eV from the measured one on average and up to 1.1 eV off; no alloy or metallic compound was checked, and of magnetic compounds only two oxides, whose O vacancies were 0.3 and 0.9 eV too high."}, "notes": ["It is in a supercell of 50 atoms that repeats every 9.4 Å.", "The 4f electrons of Ho are held in the core, so their moments are left out, and their number can't change beside a vacancy.", "In the compound the chemical potential of Ge is at most its element's, and wherever it is lower, the vacancy costs less by as much.", "The remaining notes are on the crystal's structure and ground state.", "Ho is calculated as trivalent, with its 4f electrons held in the core, so their moment and levels are left out. Its PAW file is pslibrary's, regenerated with an added f projector that was set by agreement with VASP."], "values": {"formation_energy_with_its_atom_put_in_its_element_eV": 1.8, "the_same_with_no_atom_moved_eV": 2.1, "element_as": "Ge (space group Fd-3m)", "change_of_net_moment_without_4f_moments_muB": 0.0}, "structure": {"cell": {"a": 4.211, "c": 10.149}, "sites": [["Ho", "2a", 0, 0, 0], ["Pd", "4d", 0, 0.5, 0.25], ["Ge", "4e", 0, 0, 0.3816]], "relaxed_in": "r²SCAN", "starting_structure": "a measured one from the Crystallography Open Database"}, "ground_state": {"method": "r²SCAN", "program": "our DFT code", "energy_above_hull_meV_per_atom": 0, "magnetic_order_without_4f_moments": "none"}, "notes_on_the_results": {"notes": ["Relaxing moves the nearest atoms: 1 Ge by 0.36 Å inwards; 4 Pd by 0.14 Å inwards on average.", "One Ho lies 6.8 Å away, about as far as the supercell reaches, yet its bond to one Pd, which is 4.3 Å from the defect, goes from 3.30 to 3.41 Å. So the distortion may be that of the defect and its copies together, and a lone one's may differ. A learned potential (PET-OMat) gave DFT its first guess. It also pushed the atoms around this vacancy to look for other minima, and the lowest that it reached in that way led DFT to the same energy as another starting structure. DFT also started from the undistorted crystal, and that gave the form that counts. Also relaxed: the same site from its first guess, 0.02 eV higher (its largest move is Ge's 0.92 Å and its shortest new contact is Ge–Pd at 2.67 Å)."]}, "run_times": {"this_property": ["The learned potential PET-OMat, relaxations of a supercell with a vacancy (49 atoms, 1 defect position): 56 s on 16 vCPUs (AMD EPYC).", "Our DFT code, r²SCAN relaxation in a fixed cell, 4 runs (18 k-points): from 53 s (50 atoms, 4 steps) to 2.4 min (49 atoms, 9 steps) on 16 vCPUs (AMD EPYC), summing to 5.3 min.", "Our DFT code, r²SCAN single point, 10 runs: from 30 s (5 atoms, 1,750 k-points) to 5.2 min (49 atoms, 175 k-points) on 16 vCPUs (AMD EPYC), summing to 19 min.", "Our DFT code, r²SCAN single point (5 atoms, 180 k-points): 11 s on 4 vCPUs (AMD EPYC).", "Together these used 6.8 vCPU-hours.", "Its runs, timed or not, include those on the perfect crystal, but not any shared ones behind its element's energy."]}}